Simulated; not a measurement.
{"formula": "La5Fe2Cu", "space_group": "I4/mcm", "property": "electric field gradients and quadrupole couplings", "method": {"name": "r²SCAN", "program": "dft", "known_error": "In our tests on 74 crystals, none a known magnet or with a U, 83 quadrupole couplings lay typically 10% from the measured ones, but small ones can be far off, and in four salts with nearly degenerate d orbitals Fe's Mössbauer splittings were mostly 1.6 to 3 times too large."}, "notes": ["The gradients are for atoms at rest. Vzz is the tensor's principal value of largest size. A coupling is the size of eQVzz/h, for the isotope's tabulated quadrupole moment Q (Stone, IAEA, INDC(NDS)-0833, 2021). A site's number counts its element's sites in the structure's order.", "The gradients are those of the magnetic state, whose order, uneven filling of the orbitals or slight distortion can give a site a gradient or an asymmetry that the structure's symmetry forbids. Where it makes a site's atoms differ, the largest is given. An NQR line leaves out the hyperfine field of that order, which would split it.", "The remaining notes are on the crystal's structure and ground state.", "r²SCAN puts the magnetic metals Cr, Fe and Co too low in energy beside many of their compounds, so one that has been made can seem unstable, most of all where that element is among its competing phases.", "r²SCAN can give a metal moments that are too large, or that the real one lacks, and can choose the wrong order."], "caution": "Some of these results are doubtful; see the notes after them.", "structure": {"cell": {"a": 7.485, "c": 15.689}, "sites": [["La", "4c", 0, 0, 0], ["La", "16l", 0.1769, 0.6769, 0.1446], ["Fe", "8h", 0.3924, 0.8924, 0], ["Cu", "4a", 0, 0, 0.25]], "relaxed_in": "r²SCAN", "starting_structure": "a guess, made by putting other elements into a known structure and scaling its cell"}, "values": {"sites": {"La1": {"Vzz_1e21_V_per_m2": 0.27, "asymmetry": 0.0, "isotope": "139La", "quadrupole_coupling_size_MHz": 1.32, "highest_NQR_line_MHz": 0.283}, "La2": {"Vzz_1e21_V_per_m2": 1.27, "asymmetry": 0.73, "isotope": "139La", "quadrupole_coupling_size_MHz": 6.33, "highest_NQR_line_MHz": 1.28}, "Fe": {"Vzz_1e21_V_per_m2": 3.85, "asymmetry": 0.28}, "Cu": {"Vzz_1e21_V_per_m2": -2.41, "asymmetry": 0.0, "Vzz_axis": "along c", "isotope": "63Cu", "quadrupole_coupling_size_MHz": 12.8, "highest_NQR_line_MHz": 6.42}}}, "ground_state": {"method": "r²SCAN", "program": "dft", "energy_above_hull_meV_per_atom": 142, "magnetic_order": "antiferromagnetic"}, "notes_on_the_results": {"notes": ["By Löwdin's projections, Cu's d orbitals hold 9.70 electrons, and dxy + dx²−y² − (dxz + dyz)/2 − dz² is 0.00, with z along the axis of Vzz. These counts move charge from anions to cations, so they compare only between sites with like neighbours, and to about 0.03 electron. A positive imbalance makes Vzz more positive, but uneven p orbitals, which aren't counted, often outweigh it.", "At La1, La2 and Fe, a coarser mesh of k-points may change the gradient by up to a quarter, or by 0.04 × 10²¹ V/m² where it is small."]}, "run_times": {"this_property": ["r²SCAN single point with electric field gradients, 2 runs (16 atoms, spin-polarised): 65 s (200 k-points) and 80 s (432 k-points) on 16 vCPUs (AMD EPYC).", "r²SCAN single point (16 atoms, 200 k-points, spin-polarised): 85 s on 16 vCPUs (AMD EPYC).", "Together these used 61 vCPU-minutes."]}}